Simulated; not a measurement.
{"fragment": "Mo(NH2)Cp", "formula": "MoC5H7N", "abbreviations": {"Cp": "cyclopentadienyl, C5H5"}, "face": "β-Mo₂N(001)", "about": "Part of a network of reactions for the thermal atomic layer deposition of Mo2N on itself. The slab was cut from the crystal at rev-vdW-DF2's lattice (a = 4.244, c = 7.987 Å), and is 10.3 Å thick, with its lowest 67% of atoms held and Mo and N outermost. In rev-vdW-DF2 it had the lowest surface energy of 12 endings with the film's own formula, of 8 low-index faces that aren't polar, each in its smallest cell. In rev-vdW-DF2's tests of this slab with Cl, CO and an adatom, a finer k-mesh than the energies' moved an energy of adsorption by up to 0.03 eV (1.3%), a wider cell (where the site was the same) by 0.01 eV (0.4%), and more held layers by 0.01 eV (0.6%), where the percentages are of those energies' mean size. In rev-vdW-DF2 3.5% of the bulk crystal's phonon modes are imaginary, down to 125i cm⁻¹, so it may distort, though this slab didn't. By that functional's static energies this ending would take up more N wherever the film is stable, so a lone fragment here binds to a face that would probably be partly covered. Vibrations are taken on a rigid slab, so by the reduced mass the stretch of a bond to one of its N, other than H's, can be a quarter or more too low. The film is taken to be this form of the crystal, though it may grow in another, or be amorphous.", "method": "Plane-wave PAW DFT. rev-vdW-DF2 made the structures and vibrations, from starts that learned potentials proposed, and r²SCAN+rVV10, optB88-vdW and RPBE are single points on those structures. optB88-vdW is close kin to rev-vdW-DF2, so their agreement shows little, and RPBE has no dispersion, so it binds large fragments too weakly. A star marks what is adsorbed. Each fragment is alone in its cell on a clean face, where a film that grows is crowded and rough. Energies are electronic, with no zero-point energy unless they say so. The slab is Mo72N36, with its lowest 72 atoms held, in a cell of 1.08 nm² by 27.5 Å, with a dipole correction. Its k-mesh is 2×2 shifted for structures and 3×3 shifted for energies, which are extrapolated from a Gaussian smearing of 0.2 eV. Each energy had a search for lower electronic states. rev-vdW-DF2's also tested for a magnet, and the other methods have spin only where it found one. Free molecules and solids were relaxed in rev-vdW-DF2 too, in cells and meshes of their own, and each method has one cutoff for them and the slab. Atoms count as bonded within 1.22 times the sum of their covalent radii plus 0.1 Å, and hollows of different stacking aren't told apart. Wavenumbers are with the slab held still, so by the reduced mass the stretch of a bond to one of its atoms is too low, by up to about half where that atom is much the lighter.", "search": "The learned potential PET-MAD relaxed 112 starts, which were made by docking it at random sites. It then tried 96 changes to the lowest. Another learned potential relaxed 144 more starts. DFT relaxed 2 of the proposed structures.", "known_errors": ["Against 9 binding energies of H, O and small molecules on Ru, Rh and Ir, derived from measurements, the mean absolute error was 0.33 eV (29% of the mean size) in rev-vdW-DF2, 0.49 (43%) in r²SCAN+rVV10, 0.33 (29%) in optB88-vdW and 0.29 (25%) in RPBE. In rev-vdW-DF2, all of them were too strong. RPBE's error is mostly that of NH₃ and two alkanes, which it binds too weakly or not at all. In rev-vdW-DF2, 7 differences between them of over 0.2 eV (0.61 on average) were 25% off, and 100% had the right sign. So rev-vdW-DF2 missed our pass mark (0.2 eV and 25%, with differences under 50% off and 85% right in sign). Trends between faces are barely tested. No measured case had a halogen, a precursor or a large ligand, or was on Mo or a compound.", "In all 26 whole reactions that were checked against tabulated enthalpies (of metal halides, carbonyls and RuO₄), all four methods put the way from the gaseous precursor to the film too far uphill, by a mean 1.6 to 1.9 eV a molecule (47% to 57% of the mean size). Their spread doesn't show this error, and how it's shared among the steps is unknown.", "A random 75 early fragments were searched again, about three times as hard and from another seed. In rev-vdW-DF2 that found a state over 0.1 eV lower (3% of a mean formation energy) in 6 of them, by at most 0.8 eV. The larger ones among them had had about 50 to 65 starts on PET-MAD, where later ones have 112."], "first_starts_that_became_something_else_on_PET-MAD": {"Mo(cyclo[CHCHCHCHNH2])(CH)*": 1, "Mo(cyclo[CHCHCHCHCHNH2])*": 1}, "formation_energy_eV": {"reaction": "Mo(solid) + 5 CH4(g) + NH3(g) → Mo(NH2)(Cp)* + 8 H2(g)", "rev-vdW-DF2": 3.55, "r²SCAN+rVV10": 4.1, "optB88-vdW": 3.53, "RPBE": 5.74, "range": "2.21 eV, 52% of their mean size (0.57 eV without RPBE)", "signs": "agree"}, "in_rev-vdW-DF2": {"bonded": "Mo to 4 Mo; C to 1 Mo; H to 1 Mo; N to 1 Mo", "bonds_to_the_slab_Å": {"Mo1–Mo(s)": [2.69, 2.69, 2.74, 2.91], "C10–Mo(s)": [2.45], "H11–Mo(s)": [2.12], "N12–Mo(s)": [2.14]}, "own_bonds_Å": {"Mo1–C2": 2.32, "Mo1–C4": 2.35, "C2–C4": 1.42, "Mo1–C6": 2.35, "C4–C6": 1.43, "Mo1–C8": 2.31, "C6–C8": 1.42, "Mo1–C10": 2.26, "C2–C10": 1.44, "C8–C10": 1.45, "Mo1–N12": 2.09}, "bader_charge_e": -0.23, "bader_charges_e": {"Mo1": 0.76, "C2": -0.13, "C4": -0.12, "C6": -0.12, "C8": -0.13, "C10": -0.28, "N12": -1.17}, "work_function_eV": {"clean": 4.15, "with_it": 3.49}, "d_band_centre_of_the_bonded_atoms_when_clean_eV": -0.3, "largest_move_of_a_slab_atom_Å": 0.11, "wavenumbers_cm-1": "68 94 121 143 150 156 159 309 330 358 411 529 563 575 584 660 689 765 769 792 810 818 861 928 944 1007 1023 1044 1086 1208 1304 1342 1385 1392 1472 2586 3127 3139 3153 3158 3319 3392", "poses_and_their_eV_above_it_on_the_structures_mesh": [["Mo to 4 Mo; C to 1 Mo; H to 1 Mo; N to 1 Mo", 0.0], ["Mo to 4 Mo; C to 1 Mo; H to 1 Mo; N to 1 Mo", 0.09]], "structure_Å": "Mo1 0.00 0.00 1.55; C2 -1.94 -0.29 2.78; H3 -2.87 0.24 2.58; C4 -0.93 0.08 3.71; H5 -0.92 1.00 4.29; C6 0.08 -0.92 3.71; H7 0.99 -0.91 4.30; C8 -0.29 -1.94 2.78; H9 0.24 -2.87 2.59; C10 -1.54 -1.54 2.18; H11 -2.25 -2.24 1.65; N12 1.46 1.46 1.84; H13 2.37 1.19 2.24; H14 1.19 2.37 2.23; Mo(s) 1.43 1.42 -0.30; Mo(s) -1.61 -1.60 -0.27; Mo(s) 1.34 -1.53 -0.21; Mo(s) -1.53 1.35 -0.21"}, "run_times": ["a search for a fragment's poses with the learned potential PET-MAD (122 atoms): 978 s on 16 vCPUs (AMD EPYC).", "relaxations with a learned potential, and not DFT (122 atoms): 34 s on one shared H100.", "rev-vdW-DF2 relaxation of a slab, 3 runs (108 to 122 atoms): 56 to 404 s each on 16 vCPUs (AMD EPYC, Intel Xeon).", "rev-vdW-DF2 single point on a slab, with a search for lower electronic states, 3 runs (108 to 122 atoms): 31 to 1,487 s each on 16 vCPUs (AMD EPYC, Intel Xeon).", "r²SCAN+rVV10 single point on a slab, with a search for lower electronic states, 2 runs (108 to 122 atoms): 227 to 366 s each on 16 vCPUs (AMD EPYC, Intel Xeon).", "optB88-vdW single point on a slab, with a search for lower electronic states, 2 runs (108 to 122 atoms): 95 to 106 s each on 16 vCPUs (AMD EPYC, Intel Xeon).", "RPBE single point on a slab, with a search for lower electronic states, 2 runs (108 to 122 atoms): 63 to 122 s each on 16 vCPUs (AMD EPYC, Intel Xeon).", "rev-vdW-DF2 force constants of an adsorbate by finite differences in the DFT code, 3 runs (122 atoms): 506 to 897 s each on 16 vCPUs (AMD EPYC, Intel Xeon)."]}